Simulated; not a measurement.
{"formula": "C10H10Br4MnN2", "space_group": "C2/c", "property": "refractive index and optical absorption", "method": {"name": "r²SCAN+rVV10 by independent particles, moved to HSE06's gap, without excitons, local fields, phonons or spin–orbit coupling", "program": "dft", "known_error": "We have no test on magnets, and in our tests on 54 other crystals with direct gaps over 1.2 eV, it missed the refractive index measured below the gap by 3% on average."}, "notes": ["The onsets share the error of HSE06's gap. We have no test on such magnets, and in our tests on 44 magnetic insulators of 3d metals HSE06 missed the measured gap by 0.7 eV on average.", "Coordinates of k are in the reciprocal axes of the conventional cell.", "The remaining notes are on the crystal's structure and ground state.", "Without a U, the gap in r²SCAN+rVV10 of a compound with moments on an open d shell can be several times too narrow.", "r²SCAN+rVV10 can choose the wrong magnetic order, or give one to a crystal that really has none."], "caution": "Some of these results are doubtful; see the notes after them.", "values": {"refractive_index_at_long_wavelengths": 1.94, "electronic_permittivity": 3.76, "refractive_index_at_589_nm": 1.95, "refractive_index_at_589_nm_by_polarisation": {"at 27° from c": 1.75, "along b": 1.99, "at 51° from a": 2.1}, "birefringence_at_long_wavelengths": 0.271, "birefringence_at_589_nm": 0.349, "abbe_number": null, "onset_of_direct_absorption_at_1_per_μm_eV": 1.84, "onset_above_band_gap_eV": 0.0, "onset_of_direct_absorption_at_10_per_μm_eV": 2.94, "direct_absorption_at_589_nm_per_μm": 5.4, "efficiency_of_an_ideal_solar_cell_0.5_μm_thick_by_direct_absorption_percent": 17.5}, "structure": {"cell": {"a": 15.831, "b": 13.103, "c": 7.006, "beta": 114.24}, "sites": [["N", "8f", 0.2242, 0.0831, 0.1352], ["H", "8f", 0.0481, 0.2415, 0.905], ["H", "8f", 0.0738, 0.0832, 0.3197], ["H", "8f", 0.2096, 0.2367, 0.1784], ["H", "8f", 0.2089, 0.4147, 0.7512], ["H", "8f", 0.2348, 0.0717, 0.5927], ["Mn", "4e", 0, 0.417, 0.25], ["C", "8f", 0.0472, 0.0798, 0.8332], ["C", "8f", 0.0861, 0.1705, 0.9368], ["C", "8f", 0.1, 0.0098, 0.3909], ["C", "8f", 0.1754, 0.17, 0.0894], ["C", "8f", 0.1892, 0.0061, 0.5421], ["Br", "8f", 0.1036, 0.4363, 0.0236], ["Br", "8f", 0.114, 0.2777, 0.4915]], "relaxed_in": "r²SCAN+rVV10", "starting_structure": "a measured one from the Crystallography Open Database"}, "ground_state": {"method": "r²SCAN+rVV10", "program": "dft", "energy_above_hull_meV_per_atom": 178, "magnetic_order": "antiferromagnetic", "kind_of_order_is_decided_in_this_method": false}, "notes_on_the_results": {"notes": ["Every transition is moved up by 1.03 eV, which makes the least direct gap 1.84 eV, as in HSE06. That is also its band gap.", "The transition across r²SCAN+rVV10's least direct gap, at a point near k = (1.11, 0, −0.33), is forbidden or nearly so: its Kane energy 2|p|²/m is under 0.01 eV. No transition at that point up to 3.0 eV higher has a mean Kane energy of 1 eV.", "Some polarisation reaches 1 per μm at 1.84 eV, and at 1.96 eV all of them do, a spread of 0.13 eV. The first polarisation lies along b and the last perpendicular to the ab plane, 90° apart.", "Up to 9 eV, the mean ε₂, smoothed, has peaks of 0.89 at 2.0 eV, 1.0 at 3.0 eV, 4.6 at 5.1 eV and 3.6 at 6.8 eV.", "Light of 589 nm lies above the direct gap, so the index there is the real part of a complex one, which we haven't tested and which can change fast with the wavelength. The mean index doesn't rise from 656 nm to 486, where it is 2.06 and 2.02, so it has no Abbe number.", "Sunlight (AM1.5G) offers 18.8 mA/cm² above the band gap of 1.83 eV, of which a film 500 nm thick on a mirror, with no reflection at its front, absorbs 12.5. With only the radiative loss of a perfect absorber with that gap, a film's efficiency would be 17.5%. That is as uncertain as the absorption near the edge.", "The shift exceeds the gap that it corrects, so the strength of the absorption near the edge is uncertain. Where that absorption is strong, the index is uncertain too, even at long wavelengths. In a magnet one shift for all transitions is crude, and those within an ion's own shell, which colour many such crystals, are missing. Local fields would lower the index and the absorption most for light polarised perpendicular to its chains.", "The remaining notes are on the crystal's structure and ground state.", "The magnetic order is undecided, since the lowest states are too close to rank with confidence.", "The gap depends on the order: in r²SCAN+rVV10 and on the same k-points, another state, with a net moment of 5.0 μB per formula unit, has a gap that is 0.08 eV narrower."]}, "run_times": {"this_property": ["HSE06 single point with band energies (54 atoms, 12 k-points, bands at 5 k-points, spin-polarised): 1.7 min on 32 vCPUs (AMD EPYC).", "r²SCAN+rVV10 single point with independent-particle optics, 2 runs (54 atoms, 75 k-points, spin-polarised): 3.2 min (1 k-point for the optics, 77 empty bands) and 72 min (158 empty bands) on 16 vCPUs (AMD EPYC).", "Together these used 21 vCPU-hours."]}}